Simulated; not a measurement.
{"formula": "GdZn2", "space_group": "Imma", "property": "relaxed structure and formation energy", "method": {"name": "r²SCAN", "program": "dft", "known_error": "On alloys and other crystals with few anions or none in our tests, it missed measured formation enthalpies by 0.05 eV per atom and volumes by 1.5% on average. Its competing phases and elements may have used one too. Put on one zero, their energies agreed within 0.13 meV per atom in nine of ten, but about one magnetic run in fifty ended in another state."}, "notes": ["A learned potential took the relaxation's first steps, and DFT finished it. No distortion of lower symmetry was looked for, except any that an order of spins or orbitals brings, so the crystal may be unstable against one.", "The hull is built from a list of measured and predicted phases of these elements, in the same method. Most of those were relaxed by a learned potential and then loosely by DFT, which in a few left the potential's cell as it was.", "The states at the Fermi level are averaged over about 0.1 eV.", "The formation energy is relative to ferromagnetic hcp Gd and hcp Zn.", "r²SCAN can choose the wrong magnetic order in a metal."], "values": {"formation_energy_eV_per_atom": -0.405, "energy_above_hull_meV_per_atom": 0, "cohesive_energy_eV_per_atom": 2.73, "band_gap_eV": 0.0, "states_at_fermi_level_per_eV_per_atom": 0.7, "unenhanced_sommerfeld_coefficient_mJ_per_K2_per_mol_of_atoms": 1.66, "density_g_per_cm3": 7.93, "volume_Å3_per_atom": 20.11, "magnetic_order": "ferromagnetic", "kind_of_order_is_decided_in_this_method": true, "net_moment_μB_per_formula_unit": 7.8, "dimensions_of_bonding": 3, "is_polar": false, "nearest_neighbours_Å": {"Zn–Zn": 2.57, "Gd–Zn": 3.06}, "neighbours": {"Gd": "12 Zn at 3.06 to 3.22 Å and 2 Gd at 3.60 Å", "Zn": "4 Zn (2 at 2.57, 1 at 2.60 and 1 at 2.94 Å) and 6 Gd at 3.06 to 3.22 Å"}, "lowest_mixture_of_other_formulas": [{"formula": "GdZn3", "space_group": "Cmcm", "share_of_atoms": 0.667, "formation_energy_eV_per_atom": -0.371, "structure_is_by_analogy": true}, {"formula": "GdZn", "space_group": "Pm-3m", "share_of_atoms": 0.333, "formation_energy_eV_per_atom": -0.347, "structure_is_from": "the Materials Project"}], "energy_above_that_mixture_meV_per_atom": -41}, "structure": {"cell": {"a": 4.45, "b": 7.131, "c": 7.607}, "sites": [["Gd", "4e", 0, 0.25, 0.0319], ["Zn", "8h", 0, 0.044, 0.6657]], "relaxed_in": "r²SCAN", "before_relaxation": {"source": "a calculated one from the Materials Project", "space_group": "Imma", "cell": {"a": 4.465, "b": 7.129, "c": 7.591}, "sites": [["Gd", "4e", 0, 0.25, 0.0325], ["Zn", "8h", 0, 0.0457, 0.6654]]}}, "measured": ["The measured melting point is 1283 K, by differential thermal analysis (Saccone et al., Zeitschrift für Metallkunde, 2001)."], "notes_on_the_results": {"notes": ["Another structure of this formula, one built by analogy with a form of GdCd₂, in space group P6/mmm, lies 6 meV per atom above the crystal.", "The relaxed crystal is itself among the listed phases, one from the Materials Project, and the Materials Project or the COD lists a sample in its space group."]}, "run_times": {"relaxation_and_ground_state": ["r²SCAN single point, 4 runs (6 atoms, spin-polarised): from 8 s (75 k-points) to 29 s (768 k-points) on 4 vCPUs (AMD EPYC), summing to 71 s.", "r²SCAN single point, 8 runs (12 atoms, spin-polarised): from 8 s (180 k-points, light settings) to 40 s (384 k-points) on 16 vCPUs, summing to 1.9 min.", "r²SCAN relaxation, 3 runs (spin-polarised, 6 steps): from 10 s (6 atoms, 320 k-points) to 41 s (12 atoms, 160 k-points) on 16 vCPUs, summing to 73 s.", "r²SCAN single point with band energies (6 atoms, 768 k-points, bands at 317 k-points, spin-polarised): 21 s on 16 vCPUs (AMD EPYC).", "Together these used 60 vCPU-minutes."]}}